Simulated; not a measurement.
{"formula": "Pd8Ga2S", "space_group": "C2/m", "property": "plasma frequency and Fermi velocity", "method": {"name": "r²SCAN", "program": "The DFT code and BoltzTraP2 26.3.1", "known_error": "In our tests on 28 metals, its plasma frequencies missed the measured ones by 13% in the median and were mostly too high, most of all in the magnets Fe and FeSn, at 1.7 and 2.6 times the measured."}, "notes": ["BoltzTraP2 interpolated the bands from 2684 irreducible k-points. The sums over the Fermi surface are at 300 K, without spin–orbit coupling. The plasma frequency is Drude's, unscreened. All electrons are taken to have one mean free path λ, which isn't calculated. Correlations that make electrons heavier are left out."], "values": {"plasma_frequency_eV": 3.47, "rms_fermi_velocity_1e5_m_per_s": 4.19, "resistivity_times_mean_free_path_1e-16_ohm_m2": 18.8, "lowest_plasma_frequency_eV": 2.61, "highest_plasma_frequency_eV": 4.48, "resistivity_times_mean_free_path_along_best_axis_1e-16_ohm_m2": 12.3, "resistivity_times_mean_free_path_along_worst_axis_1e-16_ohm_m2": 27.7}, "structure": {"cell": {"a": 14.962, "b": 4.18, "c": 5.511, "beta": 107.55}, "sites": [["Pd", "4i", 0.0979, 0, 0.4309], ["Pd", "4i", 0.1534, 0, 0.9553], ["Pd", "4i", 0.2913, 0, 0.7036], ["Pd", "4i", 0.4767, 0, 0.2289], ["Ga", "4i", 0.3169, 0, 0.285], ["S", "2a", 0, 0, 0]], "relaxed_in": "r²SCAN", "starting_structure": "a calculated one from the Alexandria database"}, "ground_state": {"method": "r²SCAN", "program": "dft", "energy_above_hull_meV_per_atom": 34, "magnetic_order": "none"}, "notes_on_the_results": {"notes": ["The plasma frequency is 4.48 eV along b, 3.03 at 4° from c and 2.61 at 4° from the normal to the bc plane, with a root mean square of 3.47. On their own k-mesh, these sums have 0.39 states per eV and atom at the Fermi level.", "The resistivity times λ is 12.3 × 10⁻¹⁶ Ω m² along b, 23.5 at 8° from c and 27.7 at 8° from the normal to the bc plane, with a harmonic mean of 18.8."]}, "run_times": {"this_property": ["r²SCAN single point with band energies, 10 runs (11 atoms, 288 k-points): from 11 s (bands at 137 k-points) to 28 s (bands at 895 k-points) on 16 vCPUs (AMD EPYC), summing to 3.7 min.", "BoltzTraP2, band interpolation and Boltzmann transport, 4 runs (11 atoms, 5 bands): from 3 s (137 irreducible k-points) to 49 s (2,684 irreducible k-points) on 4 vCPUs (AMD EPYC), summing to 65 s.", "Together these used 64 vCPU-minutes."]}}